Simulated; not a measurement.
{"formula": "La5Nb2O12", "space_group": "C2/m", "property": "electronic permittivity and Born charges", "method": {"name": "HSE06 perturbation theory, with the ions held, on the structure from r²SCAN, in its magnetic order and averaged over that order's domains", "program": "dft", "known_error": "In our tests of HSE06 on 15 magnetic insulators, beside four in which it gave no value or didn't finish, the electronic permittivity was typically 6% from the measured one, and no crystal's mean error was much over 10%, except in two compounds of Eu, whose values were 20 and 51% too high, but no tested crystal had a moment on a 4d or 5d metal."}, "notes": ["The indices and the reflectance, at normal incidence, hold well below the gap and above the vibrations, and the polarisability is by Clausius and Mossotti's relation. A single permittivity is a mean over directions, and the single index and the reflectance follow from the mean electronic permittivity. The principal indices are listed lowest first, and the birefringence is their spread.", "Tensors have x along a and y in the plane of a and b, and a Born tensor is that of the atom at its site's listed position, with a row for each direction of the field. An element's sites are numbered in the structure's order.", "The structure's stability wasn't tested in HSE06.", "The remaining notes are on the crystal's structure and ground state.", "r²SCAN can choose the wrong magnetic order, or give one to a crystal that really has none."], "caution": "Some of these results are doubtful; see the notes after them.", "values": {"electronic_permittivity": 4.55, "refractive_index": 2.13, "principal_refractive_indices": [1.957, 2.056, 2.362], "birefringence": 0.405, "reflectance_below_the_gap": 0.131, "electronic_polarisability_Å3_per_formula_unit": 38.4, "electronic_permittivity_tensor": [[4.19, 0, 0.12], [0, 5.58, 0], [0.12, 0, 3.87]], "born_charges_e": [{"site": "La1", "mean": 4.41, "tensor": [[5.01, 0, 0.18], [0, 3.65, 0], [0.14, 0, 4.58]]}, {"site": "La2", "mean": 3.97, "tensor": [[3.5, 0, 0.5], [0, 4.14, 0], [0.22, 0, 4.27]]}, {"site": "La3", "mean": 4.19, "tensor": [[4.63, 0, -0.51], [0, 3.98, 0], [-0.3, 0, 3.96]]}, {"site": "Nb", "mean": 4.88, "tensor": [[5.99, 0, 0.81], [0, 5.13, 0], [0.9, 0, 3.53]]}, {"site": "O1", "mean": -1.39, "tensor": [[-1.29, 0, 0.58], [0, 0.08, 0], [0.57, 0, -2.97]]}, {"site": "O2", "mean": -3.24, "tensor": [[-2.56, 0, -0.09], [0, -5.16, 0], [-0.12, 0, -2.01]]}, {"site": "O3", "mean": -2.65, "tensor": [[-2.55, -0.15, -0.08], [-0.24, -2.89, -0.16], [0.01, -0.11, -2.51]]}, {"site": "O4", "mean": -2.65, "tensor": [[-3.83, 0.11, -0.61], [-0.72, -2.1, -0.16], [-0.69, 0.07, -2.02]]}]}, "structure": {"cell": {"a": 12.963, "b": 6.119, "c": 7.856, "beta": 107.49}, "sites": [["La", "2a", 0, 0, 0], ["La", "4i", 0.3078, 0, 0.1408], ["La", "4i", 0.3084, 0, 0.6691], ["Nb", "4h", 0, 0.2334, 0.5], ["O", "4i", 0.0016, 0, 0.6853], ["O", "4i", 0.4989, 0, 0.6722], ["O", "8j", 0.1561, 0.2495, 0.0789], ["O", "8j", 0.1577, 0.261, 0.5776]], "relaxed_in": "r²SCAN", "starting_structure": "a calculated one from the Alexandria database"}, "ground_state": {"method": "r²SCAN", "program": "dft", "energy_above_hull_meV_per_atom": 13, "magnetic_order": "antiferromagnetic"}, "notes_on_the_results": {"notes": ["Where the gap without exact exchange is narrow or closed, as it is here, HSE06's electronic permittivity can be far off.", "The remaining notes are on the crystal's structure and ground state.", "Where a spin is spread over several atoms, as here, the gap in r²SCAN was typically about half of HSE06's in our tests."]}, "run_times": {"this_property": ["HSE06 single point (38 atoms, 18 k-points, spin-polarised): 24 min on 16 vCPUs (AMD EPYC).", "HSE06 DFPT permittivity and Born charges with their ground state (38 atoms, 18 k-points, spin-polarised): 56 min on 32 vCPUs (AMD EPYC).", "Together these used 36 vCPU-hours."]}}